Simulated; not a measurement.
{"formula": "Co4Ni15Ir", "space_group": "P4/mmm", "property": "electric field gradients and quadrupole couplings", "method": {"name": "r²SCAN", "program": "our DFT code", "known_error": "These runs use our DFT code's usual PAW data, as the ground state did."}, "notes": ["The gradients are for atoms at rest. Vzz is the tensor's principal value of largest size. A coupling is the size of eQVzz/h, for the isotope's tabulated quadrupole moment Q (Stone, IAEA, INDC(NDS)-0833, 2021). A site's number counts its element's sites in the structure's order.", "Spin–orbit coupling is left out, which can move the gradients at and beside Ir. In our tests it moved some heavy elements' by next to nothing, and Bi's in Bi₂Se₃ by over half.", "The gradients are those of the magnetic state, whose order, uneven filling of the orbitals or slight distortion can give a site a gradient or an asymmetry that the structure's symmetry forbids. Where it makes a site's atoms differ, the largest is given. An NQR line leaves out the hyperfine field of that order, which would split it.", "The remaining notes are on the crystal's structure and ground state.", "r²SCAN puts the magnetic metals Cr, Fe and Co too low in energy beside many of their compounds, so one that has been made can seem unstable, most of all where that element is among its competing phases.", "The magnetic orders were compared without spin–orbit coupling, which is strong on Ir, and can change which is lowest.", "r²SCAN can give a metal moments that are too large, or that the real one lacks, and can choose the wrong order."], "caution": "Some of these results are doubtful; see the notes after them.", "structure": {"cell": {"a": 3.556, "c": 17.154}, "sites": [["Co", "2g", 0, 0, 0.2053], ["Co", "2g", 0, 0, 0.4015], ["Ni", "1c", 0.5, 0.5, 0], ["Ni", "2e", 0, 0.5, 0.5], ["Ni", "2h", 0.5, 0.5, 0.2043], ["Ni", "2h", 0.5, 0.5, 0.4017], ["Ni", "4i", 0, 0.5, 0.1063], ["Ni", "4i", 0, 0.5, 0.3031], ["Ir", "1a", 0, 0, 0]], "relaxed_in": "r²SCAN", "starting_structure": "a calculated one from the Alexandria database"}, "values": {"sites": {"Co1": {"Vzz_1e21_V_per_m2": 5.42, "asymmetry": 0.0, "isotope": "59Co", "quadrupole_coupling_size_MHz": 55.1, "highest_NQR_line_MHz": 11.8}, "Co2": {"Vzz_1e21_V_per_m2": 4.98, "asymmetry": 0.0, "isotope": "59Co", "quadrupole_coupling_size_MHz": 50.6, "highest_NQR_line_MHz": 10.8}, "Ni1": {"Vzz_1e21_V_per_m2": 1.03, "asymmetry": 0.0, "isotope": "61Ni", "quadrupole_coupling_size_MHz": 4.03, "highest_NQR_line_MHz": 2.02}, "Ni2": {"Vzz_1e21_V_per_m2": -1.26, "asymmetry": 0.6, "isotope": "61Ni", "quadrupole_coupling_size_MHz": 4.92, "highest_NQR_line_MHz": 2.6}, "Ni3": {"Vzz_1e21_V_per_m2": 2.44, "asymmetry": 0.0, "isotope": "61Ni", "quadrupole_coupling_size_MHz": 9.56, "highest_NQR_line_MHz": 4.78}, "Ni4": {"Vzz_1e21_V_per_m2": 1.6, "asymmetry": 0.0, "isotope": "61Ni", "quadrupole_coupling_size_MHz": 6.25, "highest_NQR_line_MHz": 3.13}, "Ni5": {"Vzz_1e21_V_per_m2": 1.61, "asymmetry": 0.22, "isotope": "61Ni", "quadrupole_coupling_size_MHz": 6.32, "highest_NQR_line_MHz": 3.19}, "Ni6": {"Vzz_1e21_V_per_m2": -1.37, "asymmetry": 0.85, "isotope": "61Ni", "quadrupole_coupling_size_MHz": 5.37, "highest_NQR_line_MHz": 2.99}, "Ir": {"Vzz_1e21_V_per_m2": -3.88, "asymmetry": 0.0, "Vzz_axis": "along c", "isotope": "191Ir", "quadrupole_coupling_size_MHz": 76.6, "highest_NQR_line_MHz": 38.3}}}, "ground_state": {"method": "r²SCAN", "program": "our DFT code", "energy_above_hull_meV_per_atom": 30, "magnetic_order": "ferromagnetic"}, "notes_on_the_results": {"notes": ["At Ir, a coarser mesh of k-points changes the gradient by 5%.", "By Löwdin's projections in our DFT code, Ir's d orbitals hold 8.15 electrons, and dxy + dx²−y² − (dxz + dyz)/2 − dz² is −0.03, with z along the axis of Vzz. These counts move charge from anions to cations, so they compare only between sites with like neighbours, and to about 0.03 electron. A positive imbalance makes Vzz more positive, but uneven p orbitals, which aren't counted, often outweigh it.", "The gradient at Ir is less sure than the known error says.", "The gradient at Ni1, Ni2, Ni3, Ni4, Ni5 and Ni6 is less sure than the known error says. In our repeats of gradients over 0.3 × 10²¹ V/m² that passed our other checks, our DFT code's and VASP's sizes differed by over a quarter at 17 of 48 sites of Ni, against 4% of the sites of most other elements.", "At Co1, Co2, Ni1, Ni2, Ni3, Ni4, Ni5 and Ni6, a coarser mesh of k-points may change the gradient by up to a quarter, or by 0.04 × 10²¹ V/m² where it is small.", "Where the asymmetry is near 1, Vzz's sign and axis say little."]}, "run_times": {"this_property": ["Our DFT code, r²SCAN single point with electric field gradients (20 atoms, 900 k-points, spin-polarised): 1.9 min on 16 vCPUs (Intel Xeon).", "Our DFT code, r²SCAN single point with electric field gradients on a coarser k-mesh as a check (20 atoms, 392 k-points, spin-polarised): 7.0 min on 4 vCPUs (Intel Xeon).", "Our DFT code, r²SCAN single point (20 atoms, 968 k-points, spin-polarised): 4.7 min on 16 vCPUs (Intel Xeon).", "Together these used 2.2 vCPU-hours."]}}